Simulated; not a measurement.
{"formula": "HfGeS4", "space_group": "Cmc2_1", "property": "electric field gradients and quadrupole couplings", "method": {"name": "r²SCAN+rVV10", "program": "dft", "known_error": "In our tests on 74 crystals, 83 quadrupole couplings of various elements lay typically 10% from the measured ones, and within 25% four times in five, though small ones can be far off."}, "notes": ["The gradients are for atoms at rest. Vzz is the tensor's principal value of largest size. A coupling is the size of eQVzz/h, for the isotope's tabulated quadrupole moment Q (Stone, IAEA, INDC(NDS)-0833, 2021). A site's number counts its element's sites in the structure's order.", "Spin–orbit coupling is left out, which can move the gradients at and beside Hf. In our tests it moved some heavy elements' by next to nothing, and Bi's in Bi₂Se₃ by over half."], "caution": "Some of these results are doubtful; see the notes after them.", "structure": {"cell": {"a": 3.568, "b": 14.445, "c": 10.061}, "sites": [["Hf", "4a", 0, 0.1504, 0], ["Ge", "4a", 0, 0.2812, 0.2068], ["S", "4a", 0, 0.1166, 0.7383], ["S", "4a", 0, 0.2305, 0.4258], ["S", "4a", 0, 0.4076, 0.668], ["S", "4a", 0, 0.4793, 0.4879]], "relaxed_in": "r²SCAN+rVV10", "starting_structure": "a calculated one from the Open Quantum Materials Database"}, "values": {"sites": {"Hf": {"Vzz_1e21_V_per_m2": -4.08, "asymmetry": 0.92, "isotope": "177Hf", "quadrupole_coupling_size_MHz": 333, "highest_NQR_line_MHz": 64.8}, "Ge": {"Vzz_1e21_V_per_m2": -15.1, "asymmetry": 0.14, "isotope": "73Ge", "quadrupole_coupling_size_MHz": 71.4, "highest_NQR_line_MHz": 11.9}, "S1": {"Vzz_1e21_V_per_m2": -9.11, "asymmetry": 0.86, "Vzz_axis": "at 80° to its shortest bond (to Ge)", "isotope": "33S", "quadrupole_coupling_size_MHz": 15.3, "highest_NQR_line_MHz": 8.54}, "S2": {"Vzz_1e21_V_per_m2": 7.76, "asymmetry": 0.13, "Vzz_axis": "at 12° to its shortest bond (to Ge)", "isotope": "33S", "quadrupole_coupling_size_MHz": 13.0, "highest_NQR_line_MHz": 6.53}, "S3": {"Vzz_1e21_V_per_m2": 21.5, "asymmetry": 0.08, "Vzz_axis": "towards a neighbouring S", "isotope": "33S", "quadrupole_coupling_size_MHz": 36.1, "highest_NQR_line_MHz": 18.1}, "S4": {"Vzz_1e21_V_per_m2": 24.1, "asymmetry": 0.04, "Vzz_axis": "towards a neighbouring S", "isotope": "33S", "quadrupole_coupling_size_MHz": 40.4, "highest_NQR_line_MHz": 20.2}}}, "ground_state": {"method": "r²SCAN+rVV10", "program": "dft", "energy_above_hull_meV_per_atom": 84, "magnetic_order": "none"}, "notes_on_the_results": {"notes": ["By Löwdin's projections, S1's p orbital along the axis of Vzz holds 1.68 electrons, and the two across it 1.41 each on average; S3's p orbital along the axis of Vzz holds 1.07 electrons, and the two across it 1.60 each on average; S4's p orbital along the axis of Vzz holds 1.03 electrons, and the two across it 1.62 each on average. These counts move charge from anions to cations, so they compare only between sites with like neighbours, and to about 0.03 electron. In our tests such counts followed large changes of a gradient, but not always those of about 10%.", "Where the asymmetry is near 1, Vzz's sign and axis say little.", "The remaining notes are on the crystal's structure and ground state.", "At its size, the gap in r²SCAN+rVV10 is typically 20 to 40% too narrow, by our tests, and can be under half the real one."]}, "run_times": {"this_property": ["r²SCAN+rVV10 single point with electric field gradients (12 atoms, 180 k-points): 38 s on 4 vCPUs (AMD EPYC).", "r²SCAN+rVV10 single point (12 atoms, 180 k-points): 51 s on 4 vCPUs (AMD EPYC).", "Together these used 5.9 vCPU-minutes."]}}